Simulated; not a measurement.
{"formula": "ZnBe3Te4", "space_group": "P-43m", "property": "Seebeck coefficient against doping and temperature", "of": {"carriers": "electrons"}, "method": {"name": "Boltzmann equation at a constant relaxation time, on HSE06's bands with spin–orbit coupling, as our own script fitted them to its levels and r²SCAN's", "program": "The DFT code and BoltzTraP2 26.3.1"}, "notes": ["BoltzTraP2 interpolated the bands from 89 k-points that symmetry leaves distinct, and misses further points near the edges by about 2 meV.", "Each mass is that of one parabolic band with as many electrons and the same conductivity or Seebeck coefficient.", "While one sign of carrier conducts, the coefficient depends on how the relaxation time changes with energy, and not on its length. The second set of values has scattering in proportion to the density of states, which in doped crystals missed measurements by more, nearly always falling short, and sometimes had the wrong sign.", "Doping only moves the Fermi level in the static crystal's bands, which is crude at 10²¹ per cm³. Phonon drag and polarons are left out, and whether the crystal can be so doped or so heated isn't calculated.", "The remaining notes are on the crystal's structure and ground state.", "The gap in r²SCAN is typically 20 to 30% too narrow, by our tests.", "With spin–orbit coupling a gap in r²SCAN is usually too narrow, so it needn't be nearer the real one than the gap without."], "caution": "Some of these results are doubtful; see the notes after them.", "values": {"net_doping_per_cm3": [1e+18, 1e+19, 1e+20, 1e+21], "seebeck_coefficient_microvolt_per_K": {"300 K": [-501, -316, -158, -42], "600 K": [-624, -427, -237, -83], "900 K": [-681, -483, -288, -119]}, "seebeck_coefficient_with_scattering_by_density_of_states_microvolt_per_K": {"300 K": [-347, -176, -98, -22], "600 K": [-518, -326, -169, -50], "900 K": [-600, -404, -222, -77]}, "conductivity_over_relaxation_time_1e18_per_ohm_m_s": {"300 K": [0.052, 0.51, 5.4, 56], "600 K": [0.054, 0.54, 5.5, 56], "900 K": [0.055, 0.55, 5.6, 56]}, "fermi_level_above_the_conduction_band_bottom_eV": {"300 K": [-0.06, 0.0, 0.09, 0.3], "600 K": [-0.21, -0.09, 0.05, 0.29], "900 K": [-0.38, -0.2, -0.01, 0.27]}, "conductivity_mass_in_electron_masses": {"300 K": [0.55, 0.55, 0.53, 0.5], "600 K": [0.52, 0.52, 0.51, 0.5], "900 K": [0.51, 0.51, 0.51, 0.51]}, "seebeck_mass_in_electron_masses": {"300 K": [1.1, 1.2, 1.4, 1.4], "600 K": [1.4, 1.4, 1.4, 1.5], "900 K": [1.4, 1.4, 1.4, 1.5]}, "highest_power_factor_over_relaxation_time_1e10_W_per_m_K2_s": {"300 K": 14, "600 K": 41, "900 K": 78}, "doping_at_that_power_factor_per_cm3": {"300 K": 2e+20, "600 K": 4e+20, "900 K": 1e+21}, "seebeck_coefficient_at_that_power_factor_microvolt_per_K": {"300 K": -114, "600 K": -130, "900 K": -119}, "gap_of_these_bands_eV": 2.4}, "structure": {"cell": {"a": 5.777}, "sites": [["Zn", "1a", 0, 0, 0], ["Be", "3c", 0, 0.5, 0.5], ["Te", "4e", 0.2595, 0.2595, 0.2595]], "relaxed_in": "r²SCAN", "starting_structure": "a calculated one, made by putting other elements into a structure from the Materials Project or the Crystallography Open Database and relaxing it with the learned potential PET-OMat"}, "ground_state": {"method": "r²SCAN", "program": "dft", "energy_above_hull_meV_per_atom": 17, "magnetic_order": "none"}, "notes_on_the_results": {"notes": ["The bands are r²SCAN's, corrected by a fit to HSE06's own levels at 42 k-points. Near the edges the fit misses a point that is left out of it by about 3 meV, on average.", "The bands have a gap of 2.40 eV, against a gap of 1.98 eV in r²SCAN with spin–orbit coupling.", "Within 0.3 eV of their bottom, the conduction bands have minima at Γ (one valley) and at Γ (one valley, shared by 3 bands, 0.06 eV higher).", "The highest power factor is sought among the dopings of 10¹⁷ to 10²¹ per cm³ that give the coefficient the carriers' own sign, and leave the Fermi level within 0.5 eV of the gap. At 900 K it is still rising at one of those limits."], "on_the_method": {"known_error": "In our only tests with gaps over 1 eV in r²SCAN, on three oxides and TiCoSb, whose gaps reach 2.2 eV, it fell short of all 14 measured coefficients, typically by a third."}}, "run_times": {"this_property": ["r²SCAN+SOC single point with band energies, 4 runs (8 atoms, 54 k-points): from 18 s (bands at 8 k-points) to 28 s (bands at 19 k-points) on 4 vCPUs (AMD EPYC), summing to 84 s.", "r²SCAN+SOC single point with band energies, 2 runs (8 atoms, 54 k-points): 13 s (bands at 33 k-points) and 21 s (bands at 50 k-points) on 16 vCPUs (AMD EPYC).", "Gaussian-process model of a hybrid's correction to the bands, 3 runs: 1 to 2 s each on 4 vCPUs (AMD EPYC), summing to 4 s.", "HSE06+SOC single point with band energies, 2 runs (8 atoms, 3×3×3 k-mesh, light settings): 3.1 min (bands at 17 k-points) and 3.4 min (bands at 21 k-points) on 16 vCPUs (AMD EPYC).", "BoltzTraP2, band interpolation and Boltzmann transport (8 atoms, 18 bands, 89 irreducible k-points): 8 s on 4 vCPUs (AMD EPYC).", "BoltzTraP2, band interpolation and search for valleys (8 atoms, 18 bands, 89 irreducible k-points): 8 s on 4 vCPUs (AMD EPYC).", "Together these used 2.0 vCPU-hours."]}}